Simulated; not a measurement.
{"formula": "CoRh2Al4", "space_group": "P4/mmm", "property": "Bader charges", "method": {"name": "r²SCAN, with Bader's analysis of the density", "program": "our DFT code", "known_error": "In our tests on over 100 crystals, our DFT code's and VASP's mean charges of an element differed by 0.01 e in the median, and by about 0.3 e at most, in perchlorates, where our DFT code's match a calculation with all the electrons."}, "notes": ["Sites are numbered by element in the order of the structure's list, and are given only where an element's atoms differ by 0.05 e or more.", "A Bader charge is not an oxidation state: in a salt it's usually smaller, and in an alloy it also counts how the atoms share the space.", "Our own script averages the atoms' charges, and gives any maximum of the density on a bond between two like atoms of a non-metal or metalloid to those atoms.", "Electrons between the atoms, as in an electride, count as an atom's unless the density has a maximum there.", "The remaining notes are on the crystal's structure and ground state.", "r²SCAN puts the magnetic metals Cr, Fe and Co too low in energy beside many of their compounds, so one that has been made can seem unstable, most of all where that element is among its competing phases.", "r²SCAN can give a metal moments that are too large, or that the real one lacks, and can choose the wrong order."], "values": {"mean_charges_e": {"Co": -1.06, "Rh": -3.27, "Al": 1.9}, "charges_of_unlike_sites_e": {"Rh1": -3.45, "Rh2": -3.09}, "mean_basin_volumes_Å3": {"Co": 15.3, "Rh": 29.0, "Al": 6.5}}, "structure": {"cell": {"a": 4.152, "c": 5.759}, "sites": [["Co", "1a", 0, 0, 0], ["Rh", "1b", 0, 0, 0.5], ["Rh", "1c", 0.5, 0.5, 0], ["Al", "4i", 0, 0.5, 0.2517]], "relaxed_in": "r²SCAN", "starting_structure": "a calculated one from the Alexandria database"}, "ground_state": {"method": "r²SCAN", "program": "our DFT code", "energy_above_hull_meV_per_atom": 60, "magnetic_order": "antiferromagnetic"}, "run_times": {"this_property": ["Our DFT code, r²SCAN single point with Bader charges (14 atoms, 432 k-points, spin-polarised): 39 s on 16 vCPUs (AMD EPYC)."]}}